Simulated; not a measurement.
{"material": "amorphous SiO₂/largely crystalline HfO₂ with an oxide layer of 50% Ge and 50% In", "family": "dipole layers between amorphous silica and largely crystalline hafnia", "design": {"dopant": "In", "codopant": "Ge", "share": 50}, "added_cations_1e14_per_cm2": {"Ge": 3.63, "In": 3.63}, "method": "Learned potentials made this structure. NEP89 quenched the two films, and PET-MAD relaxed them, and then, with every mass set to 25 u, melted the middle of the stack at 5000 K, held it at 3200 K for 4.5 ps, cooled it to 1400 K in 9 ps and then to 100 K, and relaxed it. r²SCAN at 500 eV (PAW, Γ point, dipole correction) then relaxed it for up to 12 steps, towards 0.12 eV/Å. Atoms tagged 0 stayed where the potentials put them, and those tagged 2 moved as one body. The undoped stacks' and crystalline oxides' values were calculated beforehand in the DFT code, with the same PAW files. A threshold shift is the vacuum step of a blank, which is the same stack with a layer of HfO₂, less this stack's.", "check_against_measurements": "This method missed its check: for six elements, differences between mean shifts were 0.32 V off, where 0.25 was allowed and predicting no change gives 0.44. That supports a large change's direction, and not its size. The other quantities are unchecked. No measured shift was compared for Ge. No measured shift was compared for In.", "limits": "There is no silicon channel, gate metal or fixed charge, and the layer was put at the interface by hand. The potentials have no explicit long-range electrostatics. PET-MAD's energies favour large dipoles more than r²SCAN's do, so it probably exaggerates differences between layers. The slab's free faces can set its gap. The melt's height is fixed by an assumed volume for each oxide, which the added thickness mostly repeats.", "note": "This is one small glass. Its step scatters from glass to glass by 0.6 to 1.2 V, depending on the layer, so only the mean of many is a prediction. A state's shares are as the DFT code divides it among the atoms, and another division would give other shares.", "zero_of_the_shifts": "The blank only adds HfO₂ to HfO₂, which should shift nothing, yet its vacuum step lies 0.26 ± 0.05 V from that of the stack with no layer, for an unknown cause. So the zero of these shifts is unsure by about that much, and those from the blank were mostly more negative than the measured ones. This layer's mean shift is negative from the blank and positive from the stack with no layer, so the calculation doesn't show which way it moves a threshold.", "threshold_shift_of_all_cells_V": {"mean": -0.031, "standard_error": 0.067, "cells": 126, "mean_from_the_stack_with_no_layer": 0.234}, "r2SCAN": {"vacuum_step_hafnia_less_silica_eV": -1.922, "slab_gap_eV": 2.75, "highest_filled_state_shares": {"O": 0.96, "Si": 0.02, "Hf": 0.0, "Ge": 0.01, "In": 0.01}, "lowest_empty_state_shares": {"O": 0.53, "Si": 0.03, "Hf": 0.03, "Ge": 0.05, "In": 0.36}, "threshold_shift_V": 1.126, "largest_force_left_eV_per_angstrom": 0.097, "dopants": {"Ge": {"effective_coordination_number": 4.14, "oxygen_bond_angstrom": 1.772, "share_of_its_oxygens_on_Si": 0.59, "share_of_its_oxygens_on_Hf": 0.47}, "In": {"effective_coordination_number": 4.36, "oxygen_bond_angstrom": 2.098, "share_of_its_oxygens_on_Si": 0.5, "share_of_its_oxygens_on_Hf": 0.5}}, "Si_O_Si_bridges": 39, "oxygens_on_one_Si": 18, "O_O_bonds": 0}, "structure_from_the_learned_potentials": {"cell_angstrom": [10.5, 10.5, 29.0], "elements": "O Si O O Si O O O Si O O O Si Si O O Si O O Si Si Si O O O O O O O Si Si O O Si O Si Si O Si O O O O O O O Si O O Si O Si O Si O Si O O O Si O O O Si O O Si Si O O O O O O Hf O O Hf O Hf O Hf O O Hf O O O O O O Hf O O Hf Hf O O Hf O Hf O O O O O O Hf Hf Hf O Hf O Hf Hf O Hf O O O O Hf O O O Hf Hf O O Hf O O O Hf O O Hf O O O Hf O O O O Ge O In O O Ge Ge O O O In O Ge O In O O O O O In", "tags": "1110100111100111100000000110110111001101000010001111101001101001000010112221222212112121221121211111221121111122211211221122122112221211122212211111111111111111111111", "positions_angstrom": [[1.312, 9.409, 11.549], [0.079, 10.365, 11.212], [5.958, 6.126, 9.149], [5.727, 4.44, 7.344], [5.956, 8.233, 11.042], [9.86, 3.636, 5.944], [4.069, 10.345, 7.683], [7.424, 7.896, 10.382], [6.021, 4.319, 16.258], [6.848, 3.802, 9.686], [0.364, 7.783, 13.41], [3.89, 1.062, 5.34], [5.192, 7.603, 6.128], [6.075, 0.906, 10.839], [1.365, 7.215, 10.35], [3.225, 5.803, 9.212], [1.596, 5.993, 9.289], [2.062, 2.992, 5.693], [9.553, 6.292, 6.102], [6.739, 4.906, 8.501], [4.602, 10.347, 6.137], [10.162, 10.208, 6.57], [0.714, 2.523, 7.88], [4.682, 3.587, 5.256], [3.867, 2.398, 7.599], [9.594, 9.677, 14.931], [2.697, 2.99, 11.889], [0.279, 1.008, 5.773], [9.016, 2.451, 9.179], [8.485, 8.654, 9.426], [3.622, 2.554, 5.979], [0.856, 4.667, 9.788], [5.046, 1.777, 11.741], [0.397, 8.713, 14.769], [6.201, 0.14, 6.305], [4.479, 6.776, 8.972], [2.957, 9.848, 13.724], [0.497, 1.171, 10.31], [4.22, 1.172, 8.625], [3.256, 1.168, 9.963], [7.399, 4.626, 5.368], [4.439, 8.884, 5.43], [8.222, 4.952, 7.815], [5.248, 6.187, 5.333], [5.712, 1.145, 9.262], [1.017, 6.368, 7.809], [5.783, 4.693, 5.751], [9.318, 7.638, 8.438], [1.612, 9.78, 14.635], [7.329, 2.009, 15.188], [3.025, 0.57, 12.723], [3.438, 1.647, 11.542], [10.212, 0.636, 12.603], [8.778, 4.847, 6.268], [5.995, 9.861, 11.307], [7.301, 9.563, 6.808], [8.658, 9.953, 6.029], [4.221, 9.779, 14.826], [5.755, 7.331, 12.348], [10.303, 7.266, 7.193], [7.515, 1.59, 11.088], [10.142, 0.188, 8.124], [4.367, 7.405, 7.498], [8.039, 2.95, 10.36], [7.586, 9.566, 8.41], [0.325, 8.695, 6.54], [10.347, 1.604, 8.891], [0.586, 2.57, 6.265], [0.214, 1.685, 15.491], [6.732, 8.081, 6.405], [9.398, 9.536, 10.466], [4.651, 7.986, 10.058], [8.783, 9.456, 21.73], [5.284, 6.733, 21.929], [1.784, 8.207, 23.315], [6.979, 5.437, 20.04], [3.526, 1.812, 23.738], [0.03, 0.371, 22.208], [5.277, 4.204, 21.732], [0.03, 5.62, 22.215], [0.038, 5.052, 20.08], [5.286, 8.206, 23.319], [6.317, 3.351, 17.533], [8.161, 1.75, 16.5], [7.032, 0.369, 22.216], [3.561, 5.319, 20.176], [7.03, 1.809, 23.744], [6.872, 2.886, 19.891], [0.034, 9.502, 23.682], [1.782, 6.733, 21.927], [9.02, 5.869, 14.617], [8.958, 9.371, 19.635], [1.78, 1.483, 21.923], [3.358, 1.555, 16.054], [8.778, 2.956, 23.32], [10.394, 1.447, 17.478], [0.019, 0.162, 20.187], [3.172, 8.384, 18.86], [8.672, 4.178, 19.682], [3.122, 8.371, 12.998], [1.778, 2.955, 23.316], [7.037, 9.503, 23.692], [3.596, 0.105, 20.052], [6.92, 8.125, 14.732], [3.533, 7.063, 23.738], [5.476, 0.336, 17.658], [1.153, 3.055, 17.983], [5.246, 4.122, 19.552], [0.757, 5.766, 14.38], [3.744, 6.908, 17.627], [0.03, 1.808, 23.74], [3.532, 5.62, 22.214], [8.783, 6.733, 21.928], [7.015, 6.73, 18.351], [1.884, 4.385, 19.503], [8.78, 1.486, 21.926], [1.764, 9.697, 19.502], [0.094, 8.256, 19.183], [3.536, 9.505, 23.69], [0.035, 7.06, 23.743], [9.137, 2.507, 18.77], [5.229, 9.499, 19.41], [5.289, 9.454, 21.734], [5.282, 1.482, 21.93], [3.596, 3.367, 18.589], [8.785, 8.207, 23.316], [7.031, 5.618, 22.217], [0.552, 7.473, 15.838], [8.38, 1.839, 13.951], [3.531, 0.369, 22.213], [7.021, 4.251, 23.693], [1.788, 9.454, 21.729], [5.22, 5.626, 18.201], [5.278, 2.957, 23.318], [7.318, 8.168, 19.66], [1.903, 5.868, 18.087], [2.806, 3.34, 16.651], [8.772, 4.206, 21.735], [7.035, 7.059, 23.744], [1.778, 4.204, 21.733], [7.29, 1.554, 18.414], [0.023, 4.251, 23.689], [3.527, 4.254, 23.69], [8.823, 0.087, 18.11], [1.851, 5.98, 12.669], [1.658, 7.712, 12.014], [6.892, 0.182, 19.949], [8.511, 4.092, 13.446], [6.936, 3.624, 14.96], [8.779, 3.874, 11.468], [7.91, 6.978, 15.477], [9.861, 0.819, 14.267], [0.062, 4.114, 13.46], [8.486, 7.625, 17.01], [8.783, 5.487, 18.188], [1.068, 4.084, 11.662], [4.469, 4.276, 15.918], [4.73, 0.523, 16.034], [5.473, 8.1, 17.935], [10.439, 6.737, 17.798], [6.0, 1.161, 15.026], [1.308, 0.155, 17.86], [1.724, 4.63, 15.588], [3.776, 7.147, 15.731], [6.724, 5.805, 16.241], [4.978, 7.688, 14.177]]}, "structure_after_r2SCAN": {"cell_angstrom": [10.5, 10.5, 29.0], "elements": "O Si O O Si O O O Si O O O Si Si O O Si O O Si Si Si O O O O O O O Si Si O O Si O Si Si O Si O O O O O O O Si O O Si O Si O Si O Si O O O Si O O O Si O O Si Si O O O O O O Hf O O Hf O Hf O Hf O O Hf O O O O O O Hf O O Hf Hf O O Hf O Hf O O O O O O Hf Hf Hf O Hf O Hf Hf O Hf O O O O Hf O O O Hf Hf O O Hf O O O Hf O O Hf O O O Hf O O O O Ge O In O O Ge Ge O O O In O Ge O In O O O O O In", "tags": "1110100111100111100000000110110111001101000010001111101001101001000010112221222212112121221121211111221121111122211211221122122112221211122212211111111111111111111111", "positions_angstrom": [[1.308, 9.418, 11.483], [0.075, 10.372, 11.171], [5.959, 6.126, 9.152], [5.727, 4.44, 7.344], [5.952, 8.227, 11.02], [9.86, 3.636, 5.944], [4.069, 10.345, 7.683], [7.43, 7.89, 10.382], [5.898, 4.34, 16.061], [6.831, 3.793, 9.678], [0.282, 7.807, 13.301], [3.89, 1.062, 5.34], [5.192, 7.603, 6.128], [6.065, 0.892, 10.838], [1.318, 7.208, 10.303], [3.227, 5.805, 9.223], [1.597, 5.974, 9.273], [2.062, 2.992, 5.693], [9.553, 6.292, 6.102], [6.739, 4.906, 8.501], [4.602, 10.347, 6.137], [10.162, 10.208, 6.57], [0.714, 2.523, 7.88], [4.682, 3.587, 5.256], [3.867, 2.398, 7.599], [9.512, 9.702, 14.839], [2.694, 3.009, 11.888], [0.279, 1.008, 5.773], [8.981, 2.407, 9.122], [8.482, 8.653, 9.418], [3.622, 2.554, 5.979], [0.871, 4.638, 9.759], [5.04, 1.773, 11.734], [0.308, 8.731, 14.663], [6.201, 0.14, 6.305], [4.479, 6.776, 8.972], [2.889, 9.828, 13.632], [0.499, 1.204, 10.307], [4.22, 1.172, 8.625], [3.25, 1.181, 9.952], [7.399, 4.626, 5.368], [4.439, 8.884, 5.43], [8.222, 4.952, 7.815], [5.248, 6.187, 5.333], [5.709, 1.132, 9.261], [1.017, 6.368, 7.809], [5.783, 4.693, 5.751], [9.318, 7.638, 8.438], [1.549, 9.764, 14.545], [7.222, 2.029, 15.021], [2.987, 0.579, 12.676], [3.432, 1.664, 11.524], [10.218, 0.647, 12.555], [8.778, 4.847, 6.268], [5.992, 9.85, 11.314], [7.301, 9.563, 6.808], [8.658, 9.953, 6.029], [4.155, 9.738, 14.725], [5.715, 7.283, 12.293], [10.303, 7.266, 7.193], [7.505, 1.584, 11.071], [10.142, 0.188, 8.124], [4.367, 7.405, 7.498], [8.028, 2.922, 10.308], [7.586, 9.566, 8.41], [0.325, 8.695, 6.54], [10.347, 1.604, 8.891], [0.586, 2.57, 6.265], [0.125, 1.723, 15.397], [6.732, 8.081, 6.405], [9.38, 9.551, 10.453], [4.651, 8.006, 10.031], [8.617, 9.498, 21.532], [5.117, 6.776, 21.731], [1.618, 8.25, 23.117], [6.812, 5.467, 19.838], [3.359, 1.854, 23.541], [-0.136, 0.413, 22.011], [5.11, 4.246, 21.534], [-0.136, 5.662, 22.018], [-0.135, 5.098, 19.881], [5.119, 8.249, 23.121], [6.223, 3.412, 17.364], [8.04, 1.787, 16.347], [6.865, 0.412, 22.018], [3.412, 5.354, 19.973], [6.863, 1.851, 23.546], [6.704, 2.905, 19.724], [-0.133, 9.545, 23.484], [1.615, 6.775, 21.729], [8.909, 5.921, 14.466], [8.809, 9.395, 19.45], [1.614, 1.526, 21.725], [3.222, 1.515, 15.87], [8.611, 2.998, 23.122], [10.258, 1.452, 17.366], [-0.133, 0.228, 19.979], [3.054, 8.424, 18.76], [8.499, 4.207, 19.487], [3.07, 8.353, 12.912], [1.612, 2.998, 23.118], [6.87, 9.545, 23.494], [3.42, 0.177, 19.865], [6.799, 8.207, 14.61], [3.367, 7.106, 23.541], [5.342, 0.375, 17.499], [1.03, 3.043, 17.857], [5.1, 4.16, 19.355], [0.674, 5.796, 14.298], [3.578, 6.923, 17.516], [-0.136, 1.851, 23.542], [3.365, 5.662, 22.016], [8.616, 6.776, 21.73], [6.858, 6.77, 18.153], [1.721, 4.409, 19.317], [8.614, 1.529, 21.728], [1.608, 9.721, 19.32], [-0.049, 8.283, 19.031], [3.369, 9.548, 23.492], [-0.132, 7.103, 23.545], [8.984, 2.521, 18.635], [5.038, 9.558, 19.236], [5.122, 9.496, 21.536], [5.115, 1.525, 21.732], [3.461, 3.411, 18.382], [8.618, 8.249, 23.118], [6.864, 5.661, 22.019], [0.434, 7.494, 15.732], [8.303, 1.847, 13.817], [3.364, 0.412, 22.015], [6.855, 4.294, 23.495], [1.621, 9.497, 21.531], [5.072, 5.649, 17.986], [5.111, 3.0, 23.12], [7.231, 8.152, 19.479], [1.733, 5.927, 17.973], [2.69, 3.305, 16.47], [8.606, 4.248, 21.537], [6.869, 7.102, 23.546], [1.612, 4.247, 21.535], [7.148, 1.578, 18.244], [-0.143, 4.294, 23.491], [3.36, 4.297, 23.492], [8.667, 0.105, 17.929], [1.791, 5.975, 12.622], [1.608, 7.707, 11.951], [6.742, 0.196, 19.776], [8.449, 4.12, 13.333], [6.839, 3.642, 14.79], [8.826, 3.844, 11.378], [7.787, 7.025, 15.301], [9.771, 0.844, 14.184], [-0.008, 4.115, 13.427], [8.345, 7.652, 16.852], [8.617, 5.476, 17.964], [1.028, 4.047, 11.634], [4.352, 4.206, 15.716], [4.627, 0.534, 15.865], [5.311, 8.134, 17.8], [10.276, 6.742, 17.665], [5.888, 1.19, 14.865], [1.163, 0.12, 17.653], [1.612, 4.677, 15.532], [3.619, 7.124, 15.62], [6.555, 5.85, 16.01], [4.871, 7.64, 14.093]]}, "run_times": ["melt and quench of 2 cells with the learned potential PET-MAD, 64 runs (166 atoms): 2,093 to 8,731 s each on 4 vCPUs (AMD EPYC, Intel Xeon).", "r²SCAN relaxation, 128 runs (166 atoms): 123 to 1,197 s each on 16 vCPUs (AMD EPYC, Intel Xeon).", "HSE06 single point, 4 runs (166 atoms): 577 to 977 s each on 16 vCPUs (AMD EPYC, Intel Xeon)."]}